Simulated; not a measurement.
{"formula": "Cu2InSeS2", "space_group": "Cc", "property": "electric field gradients and quadrupole couplings", "method": {"name": "r²SCAN", "program": "dft", "known_error": "In our tests on 74 crystals, 83 quadrupole couplings of various elements lay typically 10% from the measured ones, and within 25% four times in five, though small ones can be far off."}, "notes": ["The gradients are for atoms at rest. Vzz is the tensor's principal value of largest size. A coupling is the size of eQVzz/h, for the isotope's tabulated quadrupole moment Q (Stone, IAEA, INDC(NDS)-0833, 2021). A site's number counts its element's sites in the structure's order.", "Spin–orbit coupling is left out, which can move the gradients at and beside In. In our tests it moved some heavy elements' by next to nothing, and Bi's in Bi₂Se₃ by over half."], "caution": "Some of these results are doubtful; see the notes after them.", "values": {"sites": {"Cu1": {"Vzz_1e21_V_per_m2": -0.49, "asymmetry": 0.88, "Vzz_axis": "towards a neighbouring S", "isotope": "63Cu", "quadrupole_coupling_size_MHz": 2.59, "highest_NQR_line_MHz": 1.46}, "Cu2": {"Vzz_1e21_V_per_m2": 0.77, "asymmetry": 0.51, "Vzz_axis": "towards a neighbouring Se", "isotope": "63Cu", "quadrupole_coupling_size_MHz": 4.07, "highest_NQR_line_MHz": 2.12}, "In": {"Vzz_1e21_V_per_m2": 4.24, "asymmetry": 1.0, "isotope": "115In", "quadrupole_coupling_size_MHz": 79.1, "highest_NQR_line_MHz": 12.1}, "Se": {"Vzz_1e21_V_per_m2": -11.3, "asymmetry": 0.4}, "S1": {"Vzz_1e21_V_per_m2": 4.7, "asymmetry": 0.16, "isotope": "33S", "quadrupole_coupling_size_MHz": 7.89, "highest_NQR_line_MHz": 3.96}, "S2": {"Vzz_1e21_V_per_m2": 4.63, "asymmetry": 0.09, "isotope": "33S", "quadrupole_coupling_size_MHz": 7.77, "highest_NQR_line_MHz": 3.89}}}, "structure": {"cell": {"a": 6.768, "b": 11.642, "c": 6.7, "beta": 109.25}, "sites": [["Cu", "4a", 0, 0.08, 0], ["Cu", "4a", 0.0382, 0.2371, 0.504], ["In", "4a", 0.0371, 0.4038, 0.0251], ["Se", "4a", 0.3832, 0.0958, 0.115], ["S", "4a", 0.3897, 0.2669, 0.6448], ["S", "4a", 0.4232, 0.417, 0.1442]], "relaxed_in": "r²SCAN", "starting_structure": "a calculated one from the Open Quantum Materials Database"}, "ground_state": {"method": "r²SCAN", "program": "dft", "energy_above_hull_meV_per_atom": 5, "magnetic_order": "none"}, "notes_on_the_results": {"notes": ["At Cu1, a coarser mesh of k-points changes the gradient by 17%.", "At Cu2, a coarser mesh of k-points changes the gradient by 8%.", "By Löwdin's projections, Cu1's d orbitals hold 9.68 electrons, and dxy + dx²−y² − (dxz + dyz)/2 − dz² is +0.04, with z along the axis of Vzz; Cu2's d orbitals hold 9.68 electrons, and dxy + dx²−y² − (dxz + dyz)/2 − dz² is −0.05, with z along the axis of Vzz. These counts move charge from anions to cations, so they compare only between sites with like neighbours, and to about 0.03 electron. A positive imbalance makes Vzz more positive, but uneven p orbitals, which aren't counted, often outweigh it.", "At In, Se, S1 and S2, a coarser mesh of k-points may change the gradient by up to a quarter, or by 0.04 × 10²¹ V/m² where it is small.", "Where the asymmetry is near 1, Vzz's sign and axis say little."]}, "run_times": {"this_property": ["r²SCAN single point with electric field gradients, 2 runs (12 atoms): 31 s (360 k-points) and 51 s (768 k-points) on 16 vCPUs (AMD EPYC).", "r²SCAN single point (12 atoms, 360 k-points): 31 s on 16 vCPUs (AMD EPYC).", "Together these used 30 vCPU-minutes."]}}